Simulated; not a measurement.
{"formula": "CrFeP2", "space_group": "Pmn2_1", "property": "magnetic ground state among collinear orders", "method": {"name": "r²SCAN", "program": "dft", "known_error": "On metals of V to Ni other than oxides and halides in our tests, it told rightly whether a magnet has a net moment or is an antiferromagnet in 82 of 96, made strong magnets' net moments 14% too large on average, and gave moments to 13 of 22 that have no magnetic order. Its competing phases and elements may have used any of our builds. Put on one zero, their energies agreed within 0.13 meV per atom in nine of ten, but about one magnetic run in fifty ended in another state."}, "notes": ["The moments are spins alone, and a site's is that within a sphere whose radius is about 0.4 of its atom's shortest bond.", "A label such as P1 counts that element's sites, in the structure's order.", "Moments that are too large can reverse the polarisation's sign, as they do in iron.", "r²SCAN puts the magnetic metals Cr, Fe and Co too low in energy beside many of their compounds, so one that has been made can seem unstable, most of all where that element is among its competing phases.", "In our tests r²SCAN made most magnetic metals' net moments too large, a few by over half. A weak moment can be several times too large, and even a large one may not be real."], "caution": "Some of these results are doubtful; see the notes after them.", "structure": {"cell": {"a": 3.248, "b": 5.192, "c": 5.854}, "sites": [["Cr", "2a", 0, 0.2447, 0], ["Fe", "2a", 0, 0.7479, 0.1036], ["P", "2a", 0, 0.0669, 0.3739], ["P", "2a", 0, 0.5565, 0.7269]], "relaxed_in": "r²SCAN", "starting_structure": "a calculated one from the Open Quantum Materials Database"}, "values": {"magnetic_order": "ferromagnetic", "kind_of_order_is_decided_in_this_method": true, "net_moment_μB_per_formula_unit": 3.16, "magnetisation_T": 0.75, "site_moments_μB": {"Cr": 1.88, "Fe": 1.39, "P1": -0.12, "P2": -0.12}, "spin_polarisation_at_fermi_level_percent": -40, "list_of_orders": [{"order": "parallel spins", "energy_meV_per_magnetic_atom": 0}, {"order": "spins opposed in all of the Cr–Fe pairs at 2.65 Å, none at 2.68 Å and none at 2.83 Å", "energy_meV_per_magnetic_atom": 30}, {"order": "parallel spins (0.1 μB on Fe)", "energy_meV_per_magnetic_atom": 36}, {"order": "spins opposed in all of the Cr–Fe pairs at 2.65 Å, none at 2.68 Å and all at 2.83 Å (1.0 μB on Fe)", "energy_meV_per_magnetic_atom": 52}]}, "ground_state": {"method": "r²SCAN", "program": "dft", "energy_above_hull_meV_per_atom": 55}, "notes_on_the_results": {"notes": ["By their coarse meshes of k-points, the list's energies can be several meV off.", "The polarisation is averaged over about 0.1 eV, and is negative since it favours the minority spin.", "Another structure of this formula, one from the Materials Project in space group Pmc2_1, lies 16 meV per atom below the crystal.", "This is the lowest state found from 31 collinear starts. The list's distances and energies, per Cr or Fe atom, are from rougher runs with fewer k-points, on one structure close to the final one. With the two compared states relaxed and with the full k-points, the best other state (spins opposed in none of the pairs at 2.65 Å, all at 2.68 Å and none at 2.83 Å) lies 13.8 meV per Cr or Fe atom higher. The best other state turns over less often than the simplest orders do, as with two layers up and two down, or unevenly, as with one spin in four. Against parallel spins, the lowest of the simplest lies at +49 meV per Cr or Fe atom with the full k-points. The list leaves out further states, from +64 up.", "The best other state has relaxed into a structure that differs from the ground state's by a strain of up to 5.2% and shifts of up to 0.03 Å. A start with parallel spins that is relaxed from there reaches no clearly lower form."]}}